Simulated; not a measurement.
{"formula": "MgZn3Se4", "space_group": "I-42m", "property": "point defect", "of": {"defect": "Pm on Zn's site", "site": ["Zn", "4d", 0, 0.5, 0.25]}, "method": {"name": "r²SCAN supercell at one k-point, searched from several starting structures in PBEsol, corrected for its size, and set against HSE06's band edges, with the 4f electrons of Pm held in the core, as many as Pm³⁺ has", "program": "VASP 6.6.1, with our DFT code for the band edges and the permittivity, and pydefect 0.10.1 for the correction", "known_error": "This sort of defect wasn't checked systematically, but donors' levels deeper than 0.1 eV were 0.4 eV from measured ones on average, and anion vacancies' 0.6 eV; any level at which the 4f shell of Pm gains or loses an electron is missing, and so is any charge that needs one; formation energies were 0.5 eV off for Schottky and Frenkel pairs, nearly all in halides, and a like calculation of neutral oxygen vacancies was 0.8 eV off."}, "notes": ["The 4f electrons of Pm are held in the core, so any band edge, level or trapping that they would bring is left out.", "The remaining notes are on the crystal's structure and ground state.", "The gap in r²SCAN is typically 20 to 30% too narrow, by our tests."], "caution": "Some of these results are doubtful; see the notes after them.", "structure": {"cell": {"a": 5.739, "c": 11.464}, "sites": [["Mg", "2a", 0, 0, 0], ["Zn", "2b", 0, 0, 0.5], ["Zn", "4d", 0, 0.5, 0.25], ["Se", "8i", 0.2422, 0.2422, 0.3718]], "relaxed_in": "r²SCAN", "starting_structure": "a calculated one from the Alexandria database"}, "values": {"host_band_gap_eV": 2.68, "stable_charges": [1, 0], "transition_levels": [{"charges": "+1/0", "above_valence_band_eV": 2.65, "below_conduction_band_eV": 0.03, "kind": "shallow donor"}], "formation_energy_with_fermi_level_at_valence_band_top_eV": {"+1": -0.27, "0": 2.38, "-1": 5.5}, "formation_energy_with_fermi_level_in_mid_gap_eV": 1.07, "growth_for_these_energies": {"favours_the_defect": "most", "chemical_potentials_from_elements_at_0_K_eV": {"Pm": -2.99, "Zn": -0.01}, "in_equilibrium_with": ["the phases into which the crystal would decompose, in its place", "solid MgSe from the Materials Project", "solid Pm₂Se₃ from the Materials Project", "solid PmZn₁₁ (structure by analogy)"]}}, "ground_state": {"method": "r²SCAN", "program": "our DFT code", "energy_above_hull_meV_per_atom": 11, "magnetic_order": "none"}, "notes_on_the_results": {"notes": ["Charges from +1 to −1 were calculated, in a supercell of 48 atoms whose images lie 10.7 Å apart. There, at one mean-value k-point, away from Γ, VASP relaxed eleven defect structures with PBEsol, and then, with r²SCAN, the best at each charge that the defect held. A relaxation stops, often at its first step in the second functional, once it is predicted to gain under 4 meV more in the first or 8 meV in the second, and that gain is counted. One that runs out of steps may have up to 50 meV left. The size correction (after Kumagai and Oba) uses a static permittivity of 8.7. Of two sites it is on the one that is lowest at a charge of +1, by 0.15 eV in PBEsol. Its other charges were started only there, and on another site its levels may differ.", "Aligned by the mean electrostatic potential, HSE06's valence-band top lies 0.34 eV below r²SCAN's, and its conduction-band bottom 0.16 eV above r²SCAN's, whose gap is 2.18 eV with the supercell's settings. Unless it is said below, a deep level stays put while those edges move, so its depth changes by that edge's shift.", "The level (+1/0) is shallow: no deeper state of its electron was found by a search that began in PBEsol, and a hydrogen-like model with a calculated band mass of 0.16 free-electron masses binds it by roughly 0.029 eV. No negative state was found to be stable in the gap (though the crossing (+1/−1) lies only 0.21 eV inside the conduction band).", "At a charge of +1, it has 4 Se at 2.77 Å, where Zn had 4 Se at 2.46 Å.", "At a charge of −1 it or the atoms near it can rearrange, but the best such structure that was found misses being stable by 0.44 eV where it comes nearest: it has 4 Se at 2.79 to 2.91 Å and 1 Zn at 2.88 Å, where Zn had 4 Se at 2.46 Å, and lies 0.3 Å off the site, and one Zn atom has moved 1.4 Å towards the defect's site.", "These energies put the crystal 11 meV per atom above its competing phases of other formulas, which is within the functional's error, so it is taken as level with them, which narrows the chemical potentials' range or fixes them.", "With the Fermi level less than 0.27 eV above the valence-band top its energy is below zero, so it would form until it had pushed the Fermi level back.", "Only the nearest neighbours are listed, so longer bonds may be left out. HSE06 often makes so wide a gap too narrow, by a few tenths of an eV or, in the widest, by over 2 eV, so levels may lie further from one edge or both than is given, and one just inside the true gap may be missed. The edges' error also passes into the formation energies of charged states, and of those with a shallow or localised carrier."]}, "run_times": {"this_property": ["Our DFT code, r²SCAN single point (8 atoms, 75 k-points): 8 s on 4 vCPUs (Intel Xeon 6975P-C).", "Our DFT code, HSE06 single point with band energies (8 atoms, 75 k-points, bands at 1 k-point): 45 s on 16 vCPUs (Intel Xeon).", "Our DFT code, r²SCAN single point with band energies (8 atoms, 5×5×5 k-mesh, bands at 4 k-points): 6 s on 4 vCPUs (Intel Xeon 6975P-C).", "Our DFT code, r²SCAN DFPT Γ-point phonons, permittivity and Born charges with their ground state (8 atoms, 75 k-points, further k-points of its own for the field's response): 2.3 min on 4 vCPUs (Intel Xeon Platinum 8488C).", "pydefect, finite-size charge corrections, 11 runs: 2 s each on 4 vCPUs, summing to 22 s.", "Its runs, timed or not, include those on the perfect crystal, and any on an element, but not those behind its hull of competing phases."]}}